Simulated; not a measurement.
{"formula": "Ba8Pt3P", "space_group": "R-3m", "property": "surface energy and work function", "of": {"face": "(0 1 -1 5)", "terminations": ["2 Ba, with PtP at 0.78 Å beneath it as cut", "2 Ba, with 2 Pt at 0.81 Å beneath it as cut"]}, "method": {"name": "r²SCAN+rVV10 on a slab", "program": "dft", "known_error": "In our r²SCAN tests, work functions were 0.2 eV too low on average and up to 0.7 (37 faces of 16 crystals), and five elements' mean surface energies within 21% of measurement; compounds' are untested."}, "notes": ["The surface stress is rough: in our test on one face of a metal, it went from 0.8 to 1.9 N/m with the mesh and the thickness.", "Layers, chains or molecules can stay where the learned potential left them, with forces under the limit, so the outer atoms' moves are unsure.", "The cut breaks 2.1 Ba–Pt (3.12 to 3.16 Å) and 0.7 Ba–P (3.14 Å) bonds per nm², for the two new faces together.", "The slab's two sides differ, so its energy and stress are their means, and any pair of numbers is in the order of the terminations.", "The slab is bare and stoichiometric. A learned potential (PET-OMat) chose its cut and starting positions, from which r²SCAN+rVV10 relaxed it, with its middle held. A reconstruction may have been missed, and no other thickness was tried.", "The values leave out spin–orbit coupling."], "caution": "Some of these results are doubtful; see the notes after them.", "values": {"mean_surface_energy_J_per_m2": 0.41, "work_function_eV": [2.39, 2.4], "mean_tensile_surface_stress_averaged_over_directions_N_per_m": 0.2, "outer_atoms_move_out_from_slab_middle_A": [{"Ba": -0.07}, {"Ba": -0.06}]}, "structure": {"cell": {"a": 9.194, "c": 22.523}, "sites": [["Ba", "6c", 0, 0, 0.2426], ["Ba", "18h", 0.1659, 0.8341, 0.0933], ["Pt", "9d", 0.5, 0, 0.5], ["P", "3b", 0, 0, 0.5]], "relaxed_in": "r²SCAN+rVV10", "starting_structure": "a calculated one from the Alexandria database", "slab": {"atoms": 36, "thickness_A": 11.8, "surface_cell": {"a": 9.19, "b": 15.92, "gamma": 73.2}}}, "ground_state": {"method": "r²SCAN+rVV10", "program": "dft", "energy_above_hull_meV_per_atom": 45, "magnetic_order": "none"}, "notes_on_the_results": {"notes": ["Those differ slightly, which adds to the error of any difference between the runs, and can by itself fail a check."]}, "run_times": {"this_property": ["The learned potential PET-OMat, first guess at the structure, which DFT may not use (12 atoms): 10 s on 4 vCPUs (Intel Xeon).", "The learned potential PET-OMat, screening and relaxations of candidate slabs, 3 runs (at most 112 atoms): from 56 s (1 face) to 3.6 min (12 faces) on 16 vCPUs, summing to 7.5 min.", "r²SCAN+rVV10 relaxation in a fixed cell, 4 runs (cell with vacuum): from 41 s (24 atoms, 16 k-points, 4 steps) to 12 min (48 atoms, 8 k-points, 20 steps) on 16 vCPUs, summing to 24 min.", "r²SCAN+rVV10 single point (24 atoms, 36 k-points, cell with vacuum): 73 s on 16 vCPUs (Intel Xeon).", "r²SCAN+rVV10 single point, 6 runs: from 32 s (12 atoms, 324 k-points) to 5.3 min (48 atoms, 18 k-points, cell with vacuum) on 16 vCPUs, summing to 15 min.", "Together these used 13 vCPU-hours.", "These runs were for 4 cuts of its faces together."]}}